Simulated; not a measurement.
{"formula": "CuAl2O4", "space_group": "Cm", "property": "magnetic ground state among collinear orders", "method": {"name": "r²SCAN", "program": "dft", "known_error": "On oxides and halides that come out as metals without a U in our tests, it told rightly whether a magnet has a net moment or is an antiferromagnet in 25 of 44, and gave moments to 32 of 38 that have no magnetic order. Its competing phases and elements may have used any of our builds. Put on one zero, their energies agreed within 0.13 meV per atom in nine of ten, but about one magnetic run in fifty ended in another state."}, "notes": ["The moments are spins alone, and a site's is that within a sphere whose radius is about 0.4 of its atom's shortest bond.", "A label such as Cu1 counts that element's sites, in the structure's order.", "Without a U, r²SCAN can turn an insulating oxide or halide with moments into a metal.", "r²SCAN can give a metal moments that are too large, or that the real one lacks, and can choose the wrong order."], "caution": "Some of these results are doubtful; see the notes after them.", "values": {"magnetic_order": "ferromagnetic", "kind_of_order_is_decided_in_this_method": false, "net_moment_μB_per_formula_unit": 1.0, "magnetisation_T": 0.18, "site_moments_μB": {"Cu1": 0.59, "Cu2": 0.55, "Cu3": 0.82, "Cu4": 0.8, "Cu5": 0.65, "Cu6": 0.51, "O5": 0.08, "O18": 0.05, "O3": 0.05, "O17": 0.2, "O4": 0.19, "O16": 0.05, "O7": 0.05, "O15": 0.05, "O8": 0.04, "O14": 0.04, "O11": 0.08, "O13": 0.19, "O12": 0.2}, "spin_polarisation_at_fermi_level_percent": -100, "whole_band_gap_of_the_insulating_spin_eV": 3.74, "list_of_orders": [{"order": "parallel spins", "energy_meV_per_magnetic_atom": 0}, {"order": "spins opposed in none of the Cu1–Cu5 pairs at 3.40 Å, none of the Cu1–Cu2 pairs at 3.46 Å and all of the Cu2–Cu3 pairs at 5.28 Å", "energy_meV_per_magnetic_atom": 1.8}, {"order": "spins opposed in all of the Cu1–Cu5 pairs at 3.40 Å, all of the Cu1–Cu2 pairs at 3.46 Å and none of the Cu2–Cu3 pairs at 5.28 Å", "energy_meV_per_magnetic_atom": 1.9}]}, "structure": {"cell": {"a": 9.804, "b": 5.725, "c": 14.032, "beta": 91.02}, "sites": [["Cu", "2a", 0, 0, 0], ["Cu", "2a", 0.0028, 0, 0.2468], ["Cu", "2a", 0.0116, 0, 0.6228], ["Cu", "2a", 0.3395, 0, 0.2873], ["Cu", "2a", 0.3493, 0, 0.9203], ["Cu", "2a", 0.678, 0, 0.5845], ["Al", "2a", 0.1729, 0, 0.4582], ["Al", "2a", 0.3472, 0, 0.6677], ["Al", "2a", 0.5019, 0, 0.1228], ["Al", "2a", 0.6736, 0, 0.3374], ["Al", "2a", 0.6752, 0, 0.9593], ["Al", "2a", 0.8468, 0, 0.7947], ["Al", "4b", 0.0996, 0.2519, 0.7926], ["Al", "4b", 0.2521, 0.2476, 0.125], ["Al", "4b", 0.427, 0.2542, 0.4582], ["O", "2a", 0.0068, 0, 0.388], ["O", "2a", 0.0183, 0, 0.8557], ["O", "2a", 0.1785, 0, 0.7161], ["O", "2a", 0.1836, 0, 0.1976], ["O", "2a", 0.3302, 0, 0.0544], ["O", "2a", 0.3443, 0, 0.5349], ["O", "2a", 0.5019, 0, 0.3847], ["O", "2a", 0.5317, 0, 0.8676], ["O", "2a", 0.6715, 0, 0.2076], ["O", "2a", 0.6815, 0, 0.7245], ["O", "2a", 0.8186, 0, 0.0525], ["O", "2a", 0.8574, 0, 0.5316], ["O", "4b", 0.0869, 0.2268, 0.5327], ["O", "4b", 0.0957, 0.285, 0.0471], ["O", "4b", 0.2562, 0.283, 0.8745], ["O", "4b", 0.2602, 0.2408, 0.3841], ["O", "4b", 0.4145, 0.2259, 0.1971], ["O", "4b", 0.4317, 0.2555, 0.7152]], "relaxed_in": "r²SCAN", "starting_structure": "a calculated one from the Alexandria database"}, "ground_state": {"method": "r²SCAN", "program": "dft", "energy_above_hull_meV_per_atom": 68}, "notes_on_the_results": {"notes": ["By their coarse meshes of k-points, the list's energies can be several meV off.", "The polarisation is averaged over about 0.1 eV, and is negative since it favours the minority spin.", "The crystal's relaxation began in space group P3m1 with 42 atoms in the primitive cell, and didn't keep that symmetry.", "The magnetic order is undecided, since the lowest states are too close to rank with confidence. One of them has a net moment of 0.3 μB per formula unit, and the values are for another.", "This is the lowest state found from 61 collinear starts. The list's distances and energies, per Cu, are from rougher runs with fewer k-points, on one structure close to the final one. With the two compared states relaxed and with the full k-points, the best other state lies 1.9 meV per Cu higher. The list leaves out further states, from +3.3 up.", "The starting structure's symmetry leaves electrons in a partly filled degenerate level, so strains that split it were tried too, and led to this state.", "Parallel spins gain 16.2 meV per Cu on leaving the crystal's symmetry, under which the electrons share a degenerate level's orbitals equally. That comes from filling some of those orbitals rather than others, together with the distortion, and mostly from the filling if the atoms hardly move.", "The ground state's Fermi level lies about 0.9 eV below a gap of about 2.4 eV, with 6 holes between them for every 42 atoms. It is a half-metal, with its gap in the majority spin."]}}